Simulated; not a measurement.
{"formula": "CuNb3O8", "space_group": "P2_1/c", "property": "point defect", "of": {"defect": "interstitial Cu"}, "method": {"name": "r²SCAN supercell at one k-point, searched from several starting structures in PBEsol, relaxed in VASP, given its energies by single points in our DFT code, corrected for its size, and set against HSE06's band edges", "program": "VASP 6.6.1 for the supercells' structures, with our DFT code for their energies, our DFT code for the band edges and the permittivity, and pydefect 0.10.1 for the correction", "known_error": "This sort of defect wasn't checked systematically, but donors' levels deeper than 0.1 eV were 0.4 eV from measured ones on average, and anion vacancies' 0.6 eV; formation energies were 0.5 eV off for Schottky and Frenkel pairs, nearly all in halides, and a like calculation of neutral oxygen vacancies was 0.8 eV off. All those tests but the oxygen vacancies' had VASP's energies for the supercells, and not our DFT code's. The cells weren't relaxed again in our DFT code, which would usually change the energies only slightly."}, "notes": ["Charges from +3 to −1 were calculated, in a supercell of 96 atoms whose images lie 9.1 Å apart. There, at one mean-value k-point, away from Γ, VASP relaxed nine defect structures with PBEsol, and then, with r²SCAN, the best at each charge that the defect held. A relaxation stops, often at its first step in the second functional, once it is predicted to gain under 4 meV more in the first or 8 meV in the second, and that gain is counted. One that runs out of steps may have up to 50 meV left. The size correction (after Kumagai and Oba) uses a static permittivity of 28 to 54 by axis.", "Where Cu has a partly filled d or f shell, its levels are less sure, since r²SCAN misplaces such a shell.", "O₂ is taken as no richer than at 1000 K and 1 bar, and all else is at 0 K.", "Only its likeliest places were calculated, so a lower one may have been missed. Only the nearest neighbours are listed, so longer bonds may be left out.", "The remaining notes are on the crystal's structure and ground state.", "r²SCAN binds monovalent Cu in oxides too weakly against divalent Cu and the metal, by about 0.1 eV for each Cu atom in our test against measurement. So it makes Cu₂O unstable against CuO and Cu, though the real one is stable.", "r²SCAN puts Cu's and Ag's filled d levels too high, so such a compound's gap is typically 0.8 to 1.5 eV too narrow, and can close."], "caution": "Some of these results are doubtful; see the notes after them.", "values": {"host_band_gap_eV": 1.77, "stable_charges": [1, 0], "further_charges_may_be_stable": true, "transition_levels": [{"charges": "+1/0", "above_valence_band_eV": null, "below_conduction_band_eV": null}], "formation_energy_with_fermi_level_at_valence_band_top_eV": {"+1": 0.66, "0": null}, "formation_energy_with_fermi_level_in_mid_gap_eV": 1.55, "growth_for_these_energies": {"favours_the_defect": "most", "chemical_potentials_from_elements_at_0_K_eV": {"Cu": 0.0}, "in_equilibrium_with": ["the phases into which the crystal would decompose, in its place", "elemental Cu"]}, "unpaired_electrons": {"+1": 0, "0": 1}}, "structure": {"cell": {"a": 7.523, "b": 5.047, "c": 15.314, "beta": 107.35}, "sites": [["Cu", "4e", 0.2409, 0.244, 0.0801], ["Nb", "4e", 0.0164, 0.7448, 0.1645], ["Nb", "4e", 0.2478, 0.7494, 0.4242], ["Nb", "4e", 0.4911, 0.2378, 0.3324], ["O", "4e", 0.0032, 0.0692, 0.0987], ["O", "4e", 0.0849, 0.581, 0.7844], ["O", "4e", 0.1475, 0.0734, 0.4527], ["O", "4e", 0.2349, 0.6025, 0.1549], ["O", "4e", 0.2782, 0.0781, 0.8452], ["O", "4e", 0.3507, 0.6028, 0.5387], ["O", "4e", 0.416, 0.0724, 0.2182], ["O", "4e", 0.4585, 0.5737, 0.8995]], "relaxed_in": "r²SCAN", "starting_structure": "a calculated one from the Materials Project"}, "ground_state": {"method": "r²SCAN", "program": "our DFT code", "energy_above_hull_meV_per_atom": 18, "magnetic_order": "none"}, "notes_on_the_results": {"notes": ["Aligned by the mean electrostatic potential, HSE06's valence-band top lies 0.70 eV below r²SCAN's, and its conduction-band bottom 0.24 eV above r²SCAN's, whose gap is 0.84 eV with the supercell's settings. Unless it is said below, a deep level stays put while those edges move, so its depth changes by that edge's shift.", "The formation energies and levels are from single points in our DFT code with r²SCAN, at the same k-point, on the structures that VASP relaxed: the perfect cell's and the defect's at charges of +1 and 0, and also as the trapped electron distorts it. The elements' energies are our DFT code's too, as the chemical potentials are. The structures, the spins, the orbitals that decide which states count and the relaxation that follows a capture are VASP's. So are r²SCAN's own gap and band edges above.", "It isn't known whether the defect can turn negative.", "At a charge of +1, it has 3 O at 1.90 Å, and one Cu atom has moved 1.2 Å away from it. At a charge of 0 the defect has the localised electron. 46% of its orbital is on one Nb, with 18% in all on two more Nb nearby. The first Nb's 6 bonds to O, of 1.88 to 2.14 Å, change by between −0.02 and +0.05 Å.", "These energies put the crystal 18 meV per atom above its competing phases of other formulas, which is within the functional's error, so it is taken as level with them, which narrows the chemical potentials' range or fixes them.", "The following capture's numbers are only for information, and aren't settled, since the energy of one of its two charges isn't. At a charge of 0 the defect can capture a hole from the valence-band top, which frees 1.56 eV. The atoms then move, by 1.4 amu^½ Å in mass-weighted distance, and give 0.29 eV to phonons, so the emission peaks at 1.26 eV. Of that relaxation, 0.13 eV is the correction for the cell's size, mostly for the ions' polarisation beyond it. The motion and its forces are only those within the cell. By the forces that set off that motion, the phonons' mean energy is 76 meV, and so the Huang–Rhys factor is 3.8. That makes the band 0.35 eV wide at half its height in the cold, and 0.37 eV at 300 K. The two states' parabolas cross 1.4 eV up, which is the classical barrier to capture without light. Any error in HSE06's gap passes into these energies.", "At a charge of 0 the electron is loosely trapped. In our tests such ones came out up to 1.1 eV deeper than in HSE06, so that charge's energy and levels aren't settled.", "These numbers aren't settled, and are only for information. With the Fermi level at the valence-band top, the formation energy came out at 2.22 eV at a charge of 0. A localised carrier's energy is from an orbital of the distorted cell without it, and moves with its band edge from r²SCAN to HSE06. Counted from the valence-band top, the runs put the level (+1/0) at 1.56 eV."]}, "run_times": {"this_property": ["Our DFT code, r²SCAN single point (48 atoms, 18 k-points): 26 s on 4 vCPUs (AMD EPYC).", "Our DFT code, HSE06 single point with band energies (48 atoms, 32 k-points, bands at 2 k-points): 9.2 min on 32 vCPUs (AMD EPYC).", "Our DFT code, r²SCAN single point with band energies (48 atoms, 36 k-points, bands at 4 k-points): 18 s on 16 vCPUs (AMD EPYC).", "Our DFT code, r²SCAN DFPT Γ-point phonons, permittivity and Born charges with their ground state (48 atoms, 48 k-points, further k-points of its own for the field's response): 11 min on 16 vCPUs (AMD EPYC).", "pydefect, finite-size charge corrections, 16 runs: 2 to 6 s each on 4 vCPUs, summing to 45 s.", "Our DFT code, r²SCAN single point, 4 runs (1 k-point): from 34 s (96 atoms) to 2.5 min (97 atoms, spin-polarised) on 4 vCPUs (Intel Xeon), summing to 6.5 min.", "Our DFT code, r²SCAN single point with band energies (48 atoms, 36 k-points, bands at 12 k-points): 57 s on 4 vCPUs (Intel Xeon).", "Its runs, timed or not, include those on the perfect crystal, and any on an element, but not those behind its hull of competing phases."]}}